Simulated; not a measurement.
{"formula": "EuZnSn", "space_group": "Pnma", "property": "electric field gradients and quadrupole couplings", "method": {"name": "r²SCAN", "program": "dft", "known_error": "In our tests on 74 crystals, none a known magnet or with a U, 83 quadrupole couplings lay typically 10% from the measured ones, but small ones can be far off, and in four salts with nearly degenerate d orbitals Fe's Mössbauer splittings were mostly 1.6 to 3 times too large."}, "notes": ["The gradients are for atoms at rest. Vzz is the tensor's principal value of largest size. A coupling is the size of eQVzz/h, for the isotope's tabulated quadrupole moment Q (Stone, IAEA, INDC(NDS)-0833, 2021).", "Spin–orbit coupling is left out, which can move the gradients at and beside Eu and Sn. In our tests it moved some heavy elements' by next to nothing, and Bi's in Bi₂Se₃ by over half.", "We haven't compared a gradient at Eu with measurement, so the known error doesn't cover it.", "The gradients are those of the magnetic state, whose order, uneven filling of the orbitals or slight distortion can give a site a gradient or an asymmetry that the structure's symmetry forbids. Where it makes a site's atoms differ, the largest is given. An NQR line leaves out the hyperfine field of that order, which would split it.", "The remaining notes are on the crystal's structure and ground state.", "A real form can lie above another if it is made at high pressure or temperature. DFT can also misrank two forms, as r²SCAN puts rutile above anatase, and hcp Co above bcc.", "r²SCAN puts Eu's filled 4f levels too high, which narrows the gap of a compound of divalent Eu or closes it, and its volume can be 5% too small.", "r²SCAN can choose the wrong magnetic order in a metal."], "caution": "Some of these results are doubtful; see the notes after them.", "structure": {"cell": {"a": 7.793, "b": 4.737, "c": 8.072}, "sites": [["Eu", "4c", 0.0031, 0.25, 0.2136], ["Zn", "4c", 0.3203, 0.25, 0.9168], ["Sn", "4c", 0.2113, 0.25, 0.5904]], "relaxed_in": "r²SCAN", "starting_structure": "a calculated one from the Materials Project"}, "values": {"sites": {"Eu": {"Vzz_1e21_V_per_m2": 2.88, "asymmetry": 0.17, "isotope": "151Eu", "quadrupole_coupling_size_MHz": 62.9, "highest_NQR_line_MHz": 18.8}, "Zn": {"Vzz_1e21_V_per_m2": 2.87, "asymmetry": 0.17, "Vzz_axis": "along a (towards a neighbouring Sn)", "isotope": "67Zn", "quadrupole_coupling_size_MHz": 8.46, "highest_NQR_line_MHz": 2.53}, "Sn": {"Vzz_1e21_V_per_m2": -5.18, "asymmetry": 0.59}}}, "ground_state": {"method": "r²SCAN", "program": "dft", "energy_above_hull_meV_per_atom": 8, "magnetic_order": "ferromagnetic"}, "notes_on_the_results": {"notes": ["At Eu and Sn, a coarser mesh of k-points may change the gradient by up to a quarter, or by 0.04 × 10²¹ V/m² where it is small.", "The remaining notes are on the crystal's structure and ground state.", "The crystal lies 8 meV per atom above another structure of this formula, one built by analogy with a form of CaZnSn, in space group P6_3mc.", "Spin–orbit coupling takes the ground state's density of states at the Fermi level from 0.30 to 0.48 per eV per atom."]}, "run_times": {"this_property": ["r²SCAN single point with electric field gradients, 2 runs (12 atoms, spin-polarised): 49 s (300 k-points) and 89 s (648 k-points) on 16 vCPUs (AMD EPYC)."]}}